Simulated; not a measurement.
{"formula": "Na6Au7Cd16", "space_group": "Fm-3m", "property": "relaxed structure and formation energy", "method": {"name": "r²SCAN", "program": "dft", "known_error": "On alloys and other crystals with few anions or none in our tests, it missed measured formation enthalpies by 0.05 eV per atom and volumes by 1.5% on average. Its competing phases and elements may have used any of our builds. Put on one zero, their energies agreed within 0.13 meV per atom in nine of ten, but about one magnetic run in fifty ended in another state."}, "notes": ["A learned potential took the relaxation's first steps, and DFT finished it. No distortion of lower symmetry was looked for, except any that an order of spins or orbitals brings, so the crystal may be unstable against one.", "The values with spin–orbit coupling rest on a further run, with no atom moved. All the others leave it out.", "The hull is built from a list of measured and predicted phases of these elements, in the same method. Most of those were relaxed by a learned potential and then loosely by DFT, which in a few left the potential's cell as it was.", "In our tests the cohesive energies of 22 transition metals missed by 0.4 eV per atom on average, and a compound carries its elements' errors in proportion.", "The states at the Fermi level are averaged over about 0.1 eV.", "A label such as Au1 counts that element's sites, in the structure's order.", "The formation energy is relative to bcc Na, fcc Au and hcp Cd.", "Our list of phases has no other structure of this formula, so none was compared."], "values": {"formation_energy_eV_per_atom": -0.257, "energy_above_hull_meV_per_atom": 0, "cohesive_energy_eV_per_atom": 1.9, "band_gap_eV": 0.0, "states_at_fermi_level_per_eV_per_atom": 0.35, "unenhanced_sommerfeld_coefficient_mJ_per_K2_per_mol_of_atoms": 0.82, "density_g_per_cm3": 8.68, "volume_Å3_per_atom": 21.88, "magnetic_order": "none", "formation_energy_with_spin_orbit_eV_per_atom": -0.262, "band_gap_with_spin_orbit_eV": 0.0, "states_at_fermi_level_with_spin_orbit_per_eV_per_atom": 0.34, "dimensions_of_bonding": 3, "is_polar": false, "nearest_neighbours_Å": {"Au–Cd": 2.79, "Na–Cd": 3.22}, "neighbours": {"Na": "8 Cd (4 at 3.22 and 4 at 3.26 Å), 4 Au at 3.45 Å and 4 Na at 4.07 Å [1 more Au at 3.94 Å]", "Au1": "8 Cd at 2.81 Å [cube]", "Au2": "8 Cd (4 at 2.79 and 4 at 3.00 Å) and 4 Na at 3.45 Å [icosahedron]", "Cd1": "4 Au (1 at 2.81 and 3 at 3.00 Å), 6 Cd (3 at 3.09 and 3 at 3.25 Å) and 3 Na at 3.26 Å", "Cd2": "3 Au at 2.79 Å, 6 Cd (3 at 3.09 and 3 at 3.33 Å) and 3 Na at 3.22 Å [icosahedron]"}, "lowest_mixture_of_other_formulas": [{"formula": "NaAuCd2", "space_group": "Cmcm", "share_of_atoms": 0.806, "formation_energy_eV_per_atom": -0.278, "structure_is_from": "OQMD"}, {"formula": "AuCd3", "space_group": "P6_3cm", "share_of_atoms": 0.159, "formation_energy_eV_per_atom": -0.168, "structure_is_from": "the Materials Project"}, {"formula": "Na2Cd11", "space_group": "Pm-3", "share_of_atoms": 0.035, "formation_energy_eV_per_atom": -0.098, "structure_is_from": "the Materials Project"}], "energy_above_that_mixture_meV_per_atom": -3}, "measured": ["Measured at an unlisted temperature: a = 13.589 Å (Samal and Corbett, Inorganic Chemistry, 2011; COD 4325765). The relaxed volume is 1.1% larger. In the measured cell, the relaxed fractional coordinates put every atom within 0.04 Å of its measured place.", "Measured: volume 21.63 Å³/atom (293 K, diffraction)."], "structure": {"cell": {"a": 13.64}, "sites": [["Na", "24e", 0.2891, 0, 0], ["Au", "4a", 0, 0, 0], ["Au", "24d", 0, 0.25, 0.25], ["Cd", "32f", 0.1191, 0.1191, 0.1191], ["Cd", "32f", 0.3364, 0.3364, 0.3364]], "relaxed_in": "r²SCAN", "before_relaxation": {"source": "a measured one from the Crystallography Open Database", "space_group": "Fm-3m", "cell": {"a": 13.589}, "sites": [["Na", "24e", 0.292, 0, 0], ["Au", "4a", 0, 0, 0], ["Au", "24d", 0, 0.25, 0.25], ["Cd", "32f", 0.1187, 0.1187, 0.1187], ["Cd", "32f", 0.3359, 0.3359, 0.3359]]}}, "notes_on_the_results": {"notes": ["The relaxed crystal is itself among the listed phases, one from the Materials Project, and the Materials Project or the COD lists a sample in its space group.", "No lower state came from starting with parallel spins. The first, coarse run had moments, which died in the relaxation."]}, "run_times": {"relaxation_and_ground_state": ["r²SCAN single point, 2 runs (29 atoms): 38 s (16 k-points, spin-polarised) and 42 s (4×4×4 k-mesh, light settings) on 4 vCPUs (Intel Xeon).", "r²SCAN single point, 3 runs (29 atoms): from 18 s (5×5×5 k-mesh) to 31 s (4×4×4 k-mesh, spin-polarised, light settings) on 16 vCPUs (Intel Xeon), summing to 69 s.", "r²SCAN relaxation (29 atoms, 4×4×4 k-mesh, spin-polarised, 4 steps): 26 s on 16 vCPUs (AMD EPYC).", "r²SCAN single point with band energies (29 atoms, 4×4×4 k-mesh, bands at 32 k-points): 13 s on 16 vCPUs (AMD EPYC).", "r²SCAN single point with density of states (29 atoms, 3×3×3 k-mesh, 6×6×6 k-mesh for the density of states): 23 s on 16 vCPUs (Intel Xeon).", "r²SCAN+SOC single point with density of states (29 atoms, 3×3×3 k-mesh, 6×6×6 k-mesh for the density of states): 26 s on 16 vCPUs (AMD EPYC).", "Together these used 47 vCPU-minutes."]}}